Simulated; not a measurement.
{"formula": "Ag2CdSiTe2Se2", "space_group": "Fmm2", "property": "electronic permittivity and Born charges", "method": {"name": "HSE06 perturbation theory, with the ions held, on the structure from r²SCAN+rVV10", "program": "dft", "known_error": "In our tests of HSE06 on 19 crystals without moments, the electronic permittivity was typically 2% from the measured one, and at worst 35% too low."}, "notes": ["The structure's stability wasn't tested in HSE06.", "The values leave out spin–orbit coupling.", "The remaining notes are on the crystal's structure and ground state.", "r²SCAN+rVV10 puts Cu's and Ag's filled d levels too high, so such a compound's gap is typically 0.6 to 1.1 eV too narrow, and can close."], "caution": "Some of these results are doubtful; see the notes after them.", "structure": {"cell": {"a": 8.439, "b": 8.712, "c": 12.215}, "sites": [["Ag", "8b", 0.25, 0.25, 0], ["Cd", "4a", 0, 0, 0.2311], ["Si", "4a", 0, 0, 0.7289], ["Te", "8c", 0, 0.2275, 0.8553], ["Se", "8d", 0.2205, 0, 0.6175]], "relaxed_in": "r²SCAN+rVV10", "starting_structure": "a calculated one from the Open Quantum Materials Database"}, "values": {"electronic_permittivity": null, "refractive_index": null, "principal_refractive_indices": null, "birefringence": null, "reflectance_below_the_gap": null, "electronic_polarisability_Å3_per_formula_unit": null, "electronic_permittivity_tensor": null, "born_charges_e": null}, "ground_state": {"method": "r²SCAN+rVV10", "program": "dft", "energy_above_hull_meV_per_atom": 70, "magnetic_order": "none"}, "notes_on_the_results": {"notes": ["The numbers that follow are only as calculated, and are too unsure to count as results. The response to a field didn't converge with the k-points of our usual mesh, and no finer one was run. The DFT code puts the error of ε∞ at 1.2.", "Electronic permittivity ε∞, with the ions held: 7.06 along a, 7.70 along b and 7.39 along c, with a mean of 7.38. Well below the gap and above the vibrations, the mean gives a refractive index of 2.717, and the birefringence is 0.118.", "Born charges in e, as means over directions: Ag +1.13, Cd +2.39 (principal values +1.56, +2.78 and +2.84), Si +2.53, Te −1.55 (principal values −2.40, −1.39 and −0.87), Se −2.04 (principal values −3.03, −1.62 and −1.48).", "Where the gap without exact exchange is narrow or closed, as it is here, HSE06's electronic permittivity can be far off."]}, "run_times": {"this_property": ["HSE06 single point (8 atoms, 45 k-points): 23 s on 16 vCPUs (AMD EPYC).", "HSE06 DFPT permittivity and Born charges with their ground state (8 atoms, 45 k-points, 144-point k-mesh for the field's response in a reduced basis, 2×2×2 k-mesh for the exact exchange in that response): 32 min on 32 vCPUs (AMD EPYC).", "Together these used 17 vCPU-hours."]}}